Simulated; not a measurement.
{"formula": "Ba2TaN3", "space_group": "C2/c", "property": "vacancy", "of": {"defect": "Ta vacancy", "charge": 0}, "method": {"name": "r²SCAN supercell, relaxed in a fixed cell", "program": "dft", "known_error": "In 25 pure metals the vacancy's energy was 0.3 eV from the measured one on average and up to 1.1 eV off, and five vacancies other than O's in compounds with a gap were 0.2 to 1.1 eV too low; no alloy or metallic compound was checked, and of magnetic compounds only two oxides, whose O vacancies were 0.3 and 0.9 eV too high."}, "notes": ["It is in a supercell of 72 atoms that repeats every 11.0 Å.", "In the compound the chemical potential of Ta is at most its element's, and wherever it is lower, the vacancy costs less by as much.", "Only the neutral defect was calculated, though in a crystal with a gap a charged one may cost less.", "The values leave out spin–orbit coupling.", "The remaining notes are on the crystal's structure and ground state.", "One of its competing phases is an azide, and r²SCAN makes azides too stable beside N₂. So an azide can seem stable though the real one would release energy by giving off N₂.", "The gap in r²SCAN is typically 20 to 30% too narrow, by our tests."], "values": {"formation_energy_with_its_atom_put_in_its_element_eV": 6.97, "the_same_with_no_atom_moved_eV": 13.65, "element_as": "bcc Ta (space group Im-3m)", "change_of_net_moment_muB": 1.0}, "structure": {"cell": {"a": 6.171, "b": 11.853, "c": 13.303, "beta": 91.19}, "sites": [["Ba", "8f", 0.2435, 0.1141, 0.4238], ["Ba", "8f", 0.2495, 0.1977, 0.859], ["Ta", "8f", 0.2403, 0.4972, 0.3336], ["N", "4e", 0, 0.0072, 0.25], ["N", "4e", 0, 0.5599, 0.25], ["N", "8f", 0.1911, 0.3428, 0.3713], ["N", "8f", 0.2255, 0.0903, 0.0503]], "relaxed_in": "r²SCAN", "starting_structure": "a calculated one from the Materials Project"}, "ground_state": {"method": "r²SCAN", "program": "dft", "energy_above_hull_meV_per_atom": 0, "magnetic_order": "none"}, "notes_on_the_results": {"notes": ["Relaxing moves the nearest atoms: 4 N by between 0.37 Å inwards and 0.55 Å outwards. That counts only the distance from the site, and the whole move is up to 2.48 Å. The distances that shorten by 0.4 Å or more, to under 3.6 Å, are 1 Ba–Ba from 4.38 to 3.55 Å, 1 N–N from 3.15 to 1.17 Å, 1 Ba–N from 3.56 to 2.72 Å, 1 Ba–N from 4.84 to 2.89 Å, 2 Ba–N from 3.52 to 2.94 Å, 1 Ba–N from 4.10 to 2.95 Å and 2 more, which may include new bonds. One further Ba atom moves by 0.9 Å.", "The crystal's gap in r²SCAN is 2.38 eV, and the vacancy leaves 2.0 electrons in it, about 0.4 eV above the valence band, and 1.0 electrons in it, about 0.7 eV above the valence band, and 3.0 empty states in it, about 1.9 eV above the valence band. Further filled levels lie up to about 0.2 eV above the valence band.", "A learned potential (PET-OMat) gave DFT its first guess. It also pushed the atoms around this vacancy to look for other minima, and the lowest that it reached in that way led DFT to the form that counts. Such a search can miss a still lower one. Ten further starting structures for DFT had a new bond or two between the vacancy's anions, or one anion moved into the empty site. Those gave no clearly lower form. Also relaxed: the same site from a starting structure with bonded anions, 0.22 eV higher (its largest move is N's 1.98 Å, its shortest new contact is N–N at 1.17 Å and its highest filled level lies about 1.0 eV above the valence band); the same site from a starting structure with an anion in the empty site, 0.95 eV higher (its largest move is N's 2.35 Å, its shortest new contact is N–N at 1.28 Å and its highest filled level lies about 1.6 eV above the valence band); the same site from a starting structure with bonded anions, 1.01 eV higher (its largest move is N's 2.25 Å, its shortest new contact is N–N at 1.34 Å and its highest filled level lies about 1.7 eV above the valence band); the same site from a starting structure with an anion in the empty site, 1.29 eV higher; the same site from a starting structure with bonded anions, 1.94 eV higher; the same site from a starting structure with bonded anions, 1.99 eV higher; the same site from a starting structure with an anion in the empty site, 2.02 eV higher; the same site from a starting structure with an anion in the empty site, 2.04 eV higher; the same site from a starting structure with bonded anions, 2.14 eV higher; the same site from a starting structure with bonded anions, 2.87 eV higher; the same site from the undistorted crystal, 5.43 eV higher."]}, "run_times": {"this_property": ["The learned potential PET-OMat, relaxations of a supercell with a vacancy (71 atoms, 1 defect position): 1.8 min on 16 vCPUs (AMD EPYC).", "r²SCAN relaxation in a fixed cell, 26 runs (6 k-points): from 37 s (72 atoms, 7 steps) to 4.2 min (71 atoms, spin-polarised, 14 steps) on 16 vCPUs (AMD EPYC), summing to 47 min.", "r²SCAN single point, 26 runs (71 atoms, spin-polarised): from 41 s to 97 s (both of those: 6 k-points) on 16 vCPUs (AMD EPYC), summing to 24 min.", "r²SCAN single point, 2 runs (24 atoms): 22 s (18 k-points) and 40 s (48 k-points) on 4 vCPUs (Intel Xeon).", "Together these used 19 vCPU-hours.", "Its runs, timed or not, include those on the perfect crystal, but not any shared ones behind its element's energy."]}}